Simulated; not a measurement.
{"material": "amorphous Al₄₄Y₂₃Hf₁₉Ti₁₄ oxide", "nominal_atomic_percent": {"Al": 16.51, "Hf": 7.13, "O": 62.48, "Ti": 5.25, "Y": 8.63}, "how_its_cells_were_made": "The learned potential PET-MAD-S 1.6 cooled 6 melts of about 101 atoms (starting temperature 3200 to 4000 K) at 71 to 87 K/ps, with its pressure corrected to DFT's, to 45% of their starting temperature, and then to 300 K in a few ps. VASP, in r²SCAN+rVV10 without spin, then relaxed each glass's atoms and volume at 0 K. Springs kept the hot anions from pairing. So fast a quench leaves more disorder than a real glass has, and the composition may really crystallise or unmix.", "cells": 6, "density": {"method": "The volume that VASP's r²SCAN+rVV10 gave after the learned potential's quench.", "known_error": "It was 4% from the measured density (root mean square) in 45 oxide glasses and dense films.", "g_per_cm3": 5.15}, "thermal_conductivity": {"method": "Calculated by the harmonic theory of Allen and Feldman, in r²SCAN+rVV10 without spin, by our plane-wave PAW DFT code. That relaxed each cell's atoms again at its volume, to 0.003 eV/Å, and found its force constants by perturbation theory, at 500 eV and Γ. They were interpolated to 4×4×4 wavevectors, with the long-ranged forces of the Born charges. A mode's diffusivity sums its couplings to the others by the heat flux, and we gave that sum's delta function a Gaussian's standard deviation of 1.2 to 1.3 meV, which is four spacings of the lower half of the modes. The modes have Bose–Einstein statistics, and the structure is frozen at every temperature. Anharmonicity, the long free paths of sound waves, any electrons' heat and a film's interfaces are left out.", "known_error": "It usually reads low, and it failed its check on films. For about 55 bulk oxide glasses at room temperature, it gave a median 0.8 of the measured value, and 0.65 to 1.1 for eight in ten. About a quarter of those were measured as diffusivities, which we multiplied by our own heat capacities. For 19 oxide and nitride films the median was 0.8 too, but that range was 0.5 to 1.6, and it predicted the changes between one laboratory's films no better than assuming none. In–Zn and In–Ga–Zn oxides read 0.45 to 0.75, and no oxide of Hf or Zr could be checked. Other temperatures are nearly unchecked, and the cold values can be much lower still, as Si₃N₄'s was at 100 K.", "numerical_tests": "In tests on three to fourteen oxide cells each, other k-points, a higher cutoff or HSE06 moved the value at 300 K by under 2%. Twice the atoms moved Al₂O₃'s by 2%, and SiO₂'s by −1 ± 8%. VASP's force constants, with our own sum, agreed within 3% in two cells.", "cautions": ["Some of these results are doubtful; see the notes after them."], "at_300_k_w_per_m_k": 0.961, "its_standard_error_over_the_cells": 0.01, "by_cell_at_300_k_w_per_m_k": {"1": 0.979, "2": 1.02, "3": 0.948, "4": 0.948, "5": 0.952, "6": 0.92}, "thermal_diffusivity_at_300_k_mm2_per_s": 0.393, "by_temperature_w_per_m_k": {"100 K": 0.42, "150 K": 0.617, "200 K": 0.768, "250 K": 0.88, "300 K": 0.961, "400 K": 1.07, "500 K": 1.13, "600 K": 1.16}, "notes_on_the_results": {"cautions": ["In cell 4, some interpolated modes away from Γ are imaginary, and are left out."]}}, "minimum_thermal_conductivity": {"method": "Cahill and Pohl's formula, for comparison, with the speeds of sound from Voigt's averages of VASP's r²SCAN+rVV10 elastic constants. For those a learned potential proposed how the ions follow a strain.", "known_error": "For about 75 oxides and nitrides, the value at 300 K was a median 1.0 times the measured one, and 0.7 to 1.6 for eight in ten. Such cells' Young's moduli average about a fifth under the measured ones, so the speeds are probably a tenth low.", "longitudinal_and_transverse_speeds_km_per_s": [6.06, 3.21], "at_300_k_w_per_m_k": 1.1, "at_high_temperature_w_per_m_k": 1.3}, "thermodynamics": {"method": "Our harmonic sums over the same r²SCAN+rVV10 modes of our DFT code, at constant volume.", "known_error": "They weren't checked against measurements. They leave out anharmonicity, expansion, the glass transition and the configurational entropy.", "heat_capacity_j_per_g_k": {"100 K": 0.172, "150 K": 0.275, "200 K": 0.36, "250 K": 0.426, "300 K": 0.476, "400 K": 0.542, "500 K": 0.581, "600 K": 0.605}, "vibrational_entropy_at_300_k_j_per_k_and_mole_of_atoms": 17.1, "zero_point_energy_mev_per_atom": 77.0}, "vibrations": {"method": "Our sums over the same harmonic r²SCAN+rVV10 modes and Allen–Feldman diffusivities of our DFT code, with the cells pooled. A participation ratio is 1 where all atoms share a mode's energy equally.", "known_error": "They weren't checked against measurements. In four cells of various glasses, VASP's wavenumbers agreed within about 5 cm⁻¹ (root mean square). So small a cell describes the lowest band poorly, and overstates a localised mode's participation ratio.", "columns": ["per cent of the modes", "their mean diffusivity in mm²/s", "per cent of the conductivity at 300 K", "their mean participation ratio at Γ", "per cent of the infrared intensity at Γ, by the Born charges of every cell"], "by_wavenumber_per_cm": {"0 to 100": [6.0, 0.68, 14.5, 0.19, 0.7], "100 to 200": [15.5, 0.448, 23.7, 0.3, 4.0], "200 to 300": [15.5, 0.391, 19.2, 0.44, 10.8], "300 to 400": [14.8, 0.37, 15.6, 0.43, 15.0], "400 to 500": [13.4, 0.337, 11.1, 0.4, 17.8], "500 to 600": [11.4, 0.3, 7.1, 0.34, 19.4], "600 to 700": [9.2, 0.303, 4.7, 0.31, 15.2], "700 to 800": [7.8, 0.262, 2.8, 0.24, 9.5], "800 to 900": [5.2, 0.209, 1.2, 0.14, 5.6], "900 to 1000": [1.3, 0.14, 0.2, 0.05, 1.7], "1000 to 1100": [0.1, 0.181, 0.0, 0.02, 0.2]}}, "dielectric_response": {"method": "Perturbation theory in r²SCAN+rVV10 by our DFT code, on a shifted 2×2×2 mesh, with the ions' part from the harmonic modes at Γ. One soft mode can dominate that part in a cell, so these are medians over every cell.", "known_error": "These weren't themselves checked against measurements. In 356 oxide cells both constants were a median 2% above those of a method in VASP, whose static constant erred by about 25% against measured oxides. That one was 1.6 to 1.8 times too high for five of nine films with much La or Zr, and only 0.4 to 0.6 of the four highest measured constants, those of Nb₂O₅, SrTa₂O₆, LaLuO₃ and a bismuth borate.", "electronic_dielectric_constant": 3.7, "static_dielectric_constant": 14.5, "mean_born_charges_e": {"Al": 2.89, "Hf": 4.7, "O": -2.19, "Ti": 4.36, "Y": 3.83}}, "run_times": ["r²SCAN+rVV10 relaxation, perturbation theory with a field and Allen–Feldman sums in our DFT code, 6 runs (99 to 104 atoms): 495 to 578 s each on 16 vCPUs (AMD EPYC)."]}